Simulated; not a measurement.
{"formula": "BaZnTiSe4", "space_group": "P4/nbm", "property": "band gap", "method": {"name": "HSE06, without phonons or spin–orbit coupling, but for the values that name the coupling", "program": "dft", "known_error": "In our tests on 150 semiconductors to which it gave 1 to 4 eV, HSE06 missed the measured gap by 0.3 eV on average, and was up to about 1 eV too narrow in ionic ones."}, "values": {"band_gap_eV": 2.63, "gap_type": "indirect", "valence_top_at": "A", "conduction_bottom_at": "Γ", "least_direct_gap_eV": 2.97, "least_direct_gap_at": "Γ", "band_gap_with_spin_orbit_eV": 2.62}, "structure": {"origin_choice": 2, "cell": {"a": 8.209, "c": 6.042}, "sites": [["Ba", "2a", 0.25, 0.25, 0], ["Zn", "2d", 0.75, 0.25, 0.5], ["Ti", "2c", 0.75, 0.25, 0], ["Se", "8m", 0.0866, 0.9134, 0.2422]], "relaxed_in": "r²SCAN+rVV10", "starting_structure": "a calculated one, made by putting other elements into a structure from the Materials Project or the Crystallography Open Database and relaxing it with the learned potential PET-OMat"}, "ground_state": {"method": "r²SCAN+rVV10", "program": "dft", "energy_above_hull_meV_per_atom": 47, "band_gap_eV": 1.94, "magnetic_order": "none"}, "notes_on_the_results": {"notes": ["The gap with spin–orbit coupling is HSE06's, less the 0.01 eV that the coupling takes from the gap in r²SCAN on this structure."]}, "run_times": {"this_property": ["HSE06 single point with band energies (14 atoms, 36 k-points, bands at 5 k-points): 48 s on 16 vCPUs (AMD EPYC).", "r²SCAN single point, 2 runs (14 atoms): 11 s (24 k-points) and 19 s (96 k-points) on 4 vCPUs (AMD EPYC).", "r²SCAN single point with band energies (14 atoms, 24 k-points, bands at 59 k-points): 21 s on 16 vCPUs (AMD EPYC).", "r²SCAN single point with band energies (14 atoms, 24 k-points, bands at 28 k-points): 27 s on 4 vCPUs (AMD EPYC).", "r²SCAN+SOC single point with band energies (14 atoms, 24 k-points, with a search for the band edges over many further k-points): 26 s on 16 vCPUs (AMD EPYC).", "Together these used 29 vCPU-minutes.", "Of these, the runs added for a study of the band edges with spin–orbit coupling (methods run: r²SCAN, r²SCAN+SOC) used 16 vCPU-minutes.", "A calculation may also rest on runs that weren't added for it."]}}